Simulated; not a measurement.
{"material": "amorphous B₁O₁.₀₉N₀.₂₇ on monolayer MoSe₂", "family": "amorphous insulators on monolayer channels", "design": {"channel": "MoSe2", "host": "B", "guest": null, "share": 0.4, "nitrogen": 0.2}, "what": "one periodic stack of amorphous B₁O₁.₀₉N₀.₂₇ and monolayer MoSe₂, with two interfaces", "formula": "Mo12B67H8N19O76Se24", "method": "A stack is periodic, with one perfect trigonal prismatic sheet of 12 formula units between the two faces of a film of the insulator. The film was melted and quenched alone by the learned potential PET-MAD, with every mass set to 25 u, and four hydrogens on each face, which extra anions balance (two H₂O in an oxide). Restraints kept it within 21 Å, the anions apart, and each hydrogen on an anion near its face. That potential, with D3's dispersion, laid the sheet on the film and set the stack's height. Then r²SCAN+rVV10 relaxed its atoms for up to about eight steps at Γ, and r²SCAN at one other k-point lined up the sheet and the film's middle by the potentials at their atoms. The insulator's edges are medians over 6 cells of the glass alone, which PET-MAD quenched and r²SCAN relaxed. They are from PBE0 with 1/ε∞ of exact exchange, in one snapshot of PET-MAD's zero-point and 300 K vibrations. The sheet is cut from the 2H crystal, as r²SCAN+rVV10 relaxes that. Its edges are the free sheet's in HSE06, each moved as spin–orbit coupling moves r²SCAN's. The code is our DFT code, but for the crystal, the spin–orbit shifts and the glass's ε∞, which are VASP's.", "check_against_measurements": {"summary": "This method failed its check, against 20 barriers for holes by photoemission on MoS₂ and WS₂ of one or more layers. A change of insulator was 1.31 eV off (root mean square), where 0.5 was allowed and predicting no change gives 1.28. The values were 1.0 eV off, and the worst, one each of TiO₂ and ZnO, 2.5 eV. Three changes of channel on silica were 0.95 eV off, against 0.57. Six conduction edges by internal photoemission were from 0.4 eV too low to 1.4 eV too high. These figures are from before hydrogen was tethered to the anions in the melt. The channel's gap, which the barrier for electrons subtracts, is unchecked, as are the density, the permittivity and the bonds.", "properties": {}}, "caveats": ["The barriers rest on the dipoles of the film's faces, which the potential and the assumed amount of hydrogen set, and the standard errors leave that out. The potential feels no long-range field, and nothing keeps a film unpolarised. So a stack's barriers are for the film's middle, between faces whose own can differ by 2 eV. An insulator that is grown on a sheet may meet it quite differently, and its screening of the sheet's gap isn't included.", "A stack has a gap if r²SCAN gives it over 0.3 eV at its one k-point. The others are averaged in, and the mean is unsound if they are the majority.", "By our own rule, a cell is partly crystallised if its cations' strongest Bragg peak is over half a perfect crystal's. Glassy ones have 0.15 to 0.4 of it, and some lie between.", "The hybrid's gaps of these glasses can miss those of real films by about 2 eV either way. Silica's is 9.9 eV against a measured 8.9 (Afanas'ev and Stesmans, 2000).", "The quick quench leaves defects in some films, such as molecules of water, or silicon with under four anions."], "this_stack": {"electron_barrier_ev": 3.127, "hole_barrier_ev": 3.443, "r2scan_gap_at_one_k_point_ev": 1.997}, "mean_of_all_stacks": {"electron_barrier_ev": 2.953, "hole_barrier_ev": 3.617, "percent_with_a_gap": 81.25}, "partly_crystallised": false, "strongest_bragg_peak_of_the_cations": 0.137, "closest_pair_across_without_hydrogen": {"atoms": "Se–O", "angstrom": 3.19}, "hydrogens_on_no_anion": 0, "oxygens_with_two_or_more_hydrogens": 1, "quench_ps": 14.7, "structure_from_learned_potential": {"lattice_angstrom": [[11.46, 0.0, 0.0], [-5.73, 9.924, 0.0], [0.0, 0.0, 29.26]], "sites_fractional": [["Mo", 0.1633, 0.6645, 0.0506], ["Se", 0.8287, 0.3295, 0.9946], ["Se", 0.8288, 0.3305, 0.1076], ["Mo", 0.3289, 0.9975, 0.0509], ["Se", 0.9958, 0.6641, 0.9944], ["Se", 0.9968, 0.6635, 0.1072], ["Mo", 0.1618, 0.1639, 0.0509], ["Se", 0.8292, 0.8299, 0.9948], ["Se", 0.8285, 0.83, 0.1074], ["Mo", 0.3284, 0.4968, 0.0509], ["Se", 0.9948, 0.1631, 0.9942], ["Se", 0.9945, 0.1634, 0.1072], ["Mo", 0.4954, 0.831, 0.0509], ["Se", 0.1621, 0.4969, 0.9942], ["Se", 0.1624, 0.4977, 0.1073], ["Mo", 0.4948, 0.3298, 0.0505], ["Se", 0.1614, 0.9968, 0.9944], ["Se", 0.1622, 0.9976, 0.1077], ["Mo", 0.662, 0.6631, 0.0509], ["Se", 0.3278, 0.3305, 0.9942], ["Se", 0.3288, 0.3305, 0.1074], ["Mo", 0.8283, 0.9968, 0.0508], ["Se", 0.4954, 0.6636, 0.9946], ["Se", 0.495, 0.6635, 0.1073], ["Mo", 0.6622, 0.1636, 0.051], ["Se", 0.3294, 0.8319, 0.9943], ["Se", 0.3288, 0.8312, 0.1072], ["Mo", 0.8294, 0.4965, 0.0508], ["Se", 0.4954, 0.163, 0.9943], ["Se", 0.4957, 0.1644, 0.1073], ["Mo", 0.9958, 0.8301, 0.0512], ["Se", 0.6628, 0.4969, 0.9943], ["Se", 0.6618, 0.4955, 0.1066], ["Mo", 0.9956, 0.3304, 0.0509], ["Se", 0.6623, 0.9972, 0.9942], ["Se", 0.662, 0.9972, 0.1075], ["B", 0.7482, 0.1845, 0.5144], ["B", 0.2955, 0.7633, 0.3913], ["O", 0.2208, 0.3547, 0.8515], ["O", 0.8289, 0.8466, 0.6908], ["O", 0.3235, 0.0355, 0.3776], ["O", 0.9089, 0.4175, 0.8852], ["O", 0.7268, 0.703, 0.852], ["O", 0.482, 0.1221, 0.8494], ["B", 0.9296, 0.4957, 0.6], ["N", 0.9018, 0.7166, 0.4432], ["B", 0.7308, 0.6442, 0.2119], ["B", 0.8746, 0.6385, 0.3199], ["B", 0.8895, 0.2163, 0.4748], ["O", 0.0031, 0.2475, 0.4515], ["N", 0.7525, 0.1849, 0.4642], ["B", 0.6766, 0.8725, 0.8877], ["O", 0.8885, 0.3338, 0.3144], ["O", 0.1946, 0.0287, 0.5606], ["B", 0.9267, 0.1181, 0.3637], ["N", 0.7162, 0.8955, 0.2843], ["N", 0.5568, 0.4886, 0.8789], ["B", 0.6908, 0.09, 0.8062], ["O", 0.3385, 0.7299, 0.2164], ["O", 0.6682, 0.3171, 0.8819], ["O", 0.5118, 0.9562, 0.225], ["O", 0.6161, 0.7833, 0.6568], ["N", 0.3535, 0.8791, 0.4218], ["B", 0.093, 0.2422, 0.8438], ["B", 0.915, 0.8182, 0.5341], ["B", 0.617, 0.8585, 0.3216], ["B", 0.3344, 0.6353, 0.5136], ["B", 0.248, 0.478, 0.8642], ["O", 0.6948, 0.1434, 0.8482], ["B", 0.7389, 0.9446, 0.7666], ["B", 0.2515, 0.9502, 0.6691], ["O", 0.8606, 0.616, 0.3665], ["B", 0.6828, 0.414, 0.3031], ["B", 0.0337, 0.1857, 0.2414], ["O", 0.6749, 0.5147, 0.6175], ["O", 0.9458, 0.8056, 0.8819], ["O", 0.8769, 0.0076, 0.3893], ["O", 0.7473, 0.7987, 0.4249], ["O", 0.3655, 0.7644, 0.4991], ["O", 0.8781, 0.1175, 0.3174], ["O", 0.6617, 0.8678, 0.7314], ["O", 0.4869, 0.8135, 0.31], ["O", 0.8754, 0.0053, 0.7662], ["O", 0.2165, 0.9844, 0.7094], ["B", 0.4571, 0.0073, 0.2546], ["O", 0.4968, 0.2706, 0.6776], ["B", 0.9439, 0.6832, 0.8781], ["O", 0.0815, 0.1382, 0.5917], ["B", 0.358, 0.8136, 0.6577], ["O", 0.955, 0.9128, 0.5681], ["N", 0.6736, 0.1888, 0.5519], ["O", 0.3867, 0.238, 0.89], ["O", 0.6087, 0.2891, 0.7724], ["O", 0.3735, 0.1771, 0.3122], ["N", 0.0763, 0.6997, 0.8755], ["O", 0.7906, 0.6254, 0.6854], ["O", 0.4926, 0.1388, 0.251], ["O", 0.8319, 0.6238, 0.1972], ["B", 0.0115, 0.6316, 0.5325], ["O", 0.0248, 0.5603, 0.5662], ["B", 0.2432, 0.5342, 0.4401], ["B", 0.416, 0.0204, 0.4055], ["N", 0.6178, 0.2162, 0.6211], ["O", 0.4943, 0.9112, 0.6511], ["O", 0.028, 0.6133, 0.4854], ["O", 0.1391, 0.5058, 0.87], ["B", 0.668, 0.2359, 0.7458], ["B", 0.6817, 0.1723, 0.4215], ["O", 0.2524, 0.8306, 0.6653], ["B", 0.7852, 0.2997, 0.3476], ["B", 0.9394, 0.2605, 0.2993], ["N", 0.2643, 0.3867, 0.5824], ["O", 0.7825, 0.2284, 0.3841], ["O", 0.5653, 0.7807, 0.2179], ["O", 0.5991, 0.5458, 0.2108], ["B", 0.0969, 0.919, 0.7328], ["B", 0.678, 0.812, 0.2418], ["B", 0.787, 0.5678, 0.6442], ["O", 0.0269, 0.2882, 0.2648], ["B", 0.9599, 0.6849, 0.48], ["N", 0.8076, 0.9202, 0.8881], ["B", 0.7563, 0.8879, 0.3935], ["O", 0.2566, 0.0559, 0.8352], ["O", 0.9769, 0.7579, 0.3027], ["B", 0.0015, 0.3882, 0.8714], ["N", 0.2759, 0.6614, 0.4238], ["B", 0.7039, 0.8322, 0.6926], ["B", 0.7387, 0.2611, 0.5943], ["B", 0.077, 0.0239, 0.5737], ["B", 0.613, 0.195, 0.8596], ["B", 0.8403, 0.0137, 0.2818], ["B", 0.5028, 0.3147, 0.7745], ["B", 0.0765, 0.3035, 0.4135], ["B", 0.3021, 0.0505, 0.5869], ["O", 0.3676, 0.6964, 0.6581], ["N", 0.8116, 0.5591, 0.8774], ["N", 0.0792, 0.1283, 0.8205], ["B", 0.8287, 0.784, 0.4567], ["B", 0.8733, 0.7574, 0.6974], ["B", 0.9359, 0.7207, 0.3953], ["O", 0.7163, 0.1608, 0.7662], ["B", 0.9932, 0.0337, 0.7851], ["O", 0.7804, 0.5433, 0.2922], ["O", 0.5486, 0.8212, 0.8902], ["B", 0.4119, 0.7219, 0.8835], ["N", 0.9547, 0.7203, 0.5276], ["B", 0.4718, 0.822, 0.2204], ["O", 0.6488, 0.8602, 0.3663], ["B", 0.6971, 0.5783, 0.8689], ["O", 0.04, 0.8377, 0.3788], ["B", 0.8324, 0.8156, 0.8739], ["O", 0.1357, 0.2102, 0.2134], ["B", 0.3793, 0.8343, 0.3153], ["B", 0.1763, 0.6602, 0.879], ["O", 0.8673, 0.3589, 0.6019], ["O", 0.1636, 0.9782, 0.3169], ["O", 0.6963, 0.3409, 0.3379], ["O", 0.4207, 0.0883, 0.565], ["O", 0.901, 0.5704, 0.6289], ["O", 0.763, 0.7696, 0.2286], ["O", 0.5027, 0.5489, 0.5914], ["O", 0.9978, 0.7999, 0.7143], ["O", 0.9291, 0.0545, 0.2467], ["N", 0.9853, 0.2624, 0.8596], ["B", 0.5531, 0.5102, 0.6259], ["B", 0.1737, 0.2654, 0.5868], ["O", 0.0383, 0.2357, 0.3716], ["O", 0.685, 0.2494, 0.6997], ["N", 0.548, 0.1122, 0.4122], ["O", 0.2721, 0.5243, 0.4851], ["O", 0.568, 0.3555, 0.278], ["O", 0.8359, 0.8295, 0.5], ["B", 0.4935, 0.3792, 0.6962], ["B", 0.4738, 0.2192, 0.2819], ["B", 0.5511, 0.1529, 0.5781], ["O", 0.4196, 0.2721, 0.8103], ["O", 0.6768, 0.9651, 0.8035], ["N", 0.3092, 0.7478, 0.8862], ["O", 0.4852, 0.3916, 0.742], ["B", 0.0644, 0.8585, 0.3325], ["O", 0.4908, 0.4717, 0.6675], ["O", 0.3725, 0.6229, 0.5559], ["O", 0.3738, 0.9307, 0.2898], ["B", 0.3752, 0.5163, 0.5772], ["O", 0.278, 0.7597, 0.3449], ["B", 0.504, 0.794, 0.6545], ["B", 0.2902, 0.0609, 0.3367], ["O", 0.188, 0.4236, 0.4117], ["O", 0.2862, 0.0363, 0.6332], ["B", 0.5977, 0.2453, 0.6667], ["B", 0.1595, 0.0606, 0.8122], ["B", 0.34, 0.7781, 0.4547], ["O", 0.8805, 0.2068, 0.522], ["B", 0.3882, 0.1681, 0.8435], ["B", 0.7945, 0.4268, 0.8815], ["N", 0.3852, 0.5816, 0.873], ["N", 0.078, 0.9769, 0.7736], ["B", 0.4767, 0.5381, 0.8752], ["H", 0.2022, 0.3043, 0.2107], ["H", 0.5889, 0.4572, 0.211], ["H", 0.919, 0.6987, 0.2049], ["H", 0.3236, 0.6399, 0.2128], ["H", 0.4026, 0.1946, 0.9157], ["H", 0.1386, 0.8018, 0.8754], ["H", 0.8911, 0.1821, 0.8619], ["H", 0.4664, 0.3388, 0.8883]]}, "structure_after_r2scan": {"lattice_angstrom": [[11.46, 0.0, 0.0], [-5.73, 9.924, 0.0], [0.0, 0.0, 29.26]], "sites_fractional": [["Mo", 0.1219, 0.6339, 0.0463], ["Se", 0.7879, 0.2987, 0.9895], ["Se", 0.7884, 0.3005, 0.1033], ["Mo", 0.2869, 0.9662, 0.0467], ["Se", 0.9553, 0.6338, 0.9895], ["Se", 0.9551, 0.6333, 0.1027], ["Mo", 0.1204, 0.1328, 0.0466], ["Se", 0.788, 0.7997, 0.9895], ["Se", 0.7876, 0.7989, 0.1034], ["Mo", 0.2879, 0.467, 0.0465], ["Se", 0.9539, 0.1323, 0.9895], ["Se", 0.9538, 0.1329, 0.1034], ["Mo", 0.4542, 0.8006, 0.0467], ["Se", 0.1213, 0.4667, 0.9895], ["Se", 0.1213, 0.4668, 0.1032], ["Mo", 0.4537, 0.2998, 0.0458], ["Se", 0.121, 0.9668, 0.9895], ["Se", 0.1204, 0.966, 0.1034], ["Mo", 0.6213, 0.6333, 0.0462], ["Se", 0.2858, 0.3002, 0.9897], ["Se", 0.288, 0.3002, 0.1031], ["Mo", 0.7877, 0.966, 0.0465], ["Se", 0.4545, 0.6343, 0.9897], ["Se", 0.4549, 0.6333, 0.1032], ["Mo", 0.622, 0.1335, 0.0466], ["Se", 0.2878, 0.8009, 0.9898], ["Se", 0.2873, 0.8003, 0.1036], ["Mo", 0.7885, 0.4662, 0.046], ["Se", 0.4545, 0.1319, 0.99], ["Se", 0.4545, 0.1339, 0.1031], ["Mo", 0.9545, 0.8, 0.0463], ["Se", 0.6215, 0.4666, 0.989], ["Se", 0.6213, 0.4656, 0.1018], ["Mo", 0.9544, 0.2994, 0.0464], ["Se", 0.6216, 0.9667, 0.9899], ["Se", 0.6214, 0.9667, 0.1036], ["B", 0.7548, 0.208, 0.523], ["B", 0.3037, 0.7278, 0.3933], ["O", 0.2271, 0.3719, 0.8569], ["O", 0.8846, 0.9137, 0.6785], ["O", 0.3205, 0.9978, 0.3773], ["O", 0.9127, 0.4398, 0.8819], ["O", 0.7434, 0.7358, 0.8438], ["O", 0.4855, 0.1367, 0.8522], ["B", 0.9221, 0.5225, 0.5997], ["N", 0.9005, 0.7559, 0.4439], ["B", 0.6991, 0.57, 0.2135], ["B", 0.8933, 0.6491, 0.3232], ["B", 0.8958, 0.2537, 0.4805], ["O", 0.0062, 0.3011, 0.4549], ["N", 0.7496, 0.1935, 0.4725], ["B", 0.6857, 0.8968, 0.8802], ["O", 0.9285, 0.3077, 0.3057], ["O", 0.1867, 0.0235, 0.5714], ["B", 0.9028, 0.1415, 0.3855], ["N", 0.7224, 0.8437, 0.2872], ["N", 0.5709, 0.5221, 0.8684], ["B", 0.718, 0.1411, 0.7961], ["O", 0.3642, 0.7251, 0.2115], ["O", 0.673, 0.3434, 0.8767], ["O", 0.5455, 0.9361, 0.233], ["O", 0.6761, 0.8513, 0.6416], ["N", 0.357, 0.8483, 0.4218], ["B", 0.1003, 0.2612, 0.8468], ["B", 0.9039, 0.8368, 0.5366], ["B", 0.6208, 0.8243, 0.3203], ["B", 0.3409, 0.631, 0.5208], ["B", 0.2524, 0.4986, 0.864], ["O", 0.703, 0.1756, 0.8391], ["B", 0.7911, 0.0156, 0.7525], ["B", 0.2785, 0.9515, 0.6794], ["O", 0.8592, 0.6447, 0.3689], ["B", 0.7329, 0.4093, 0.3097], ["B", 0.0324, 0.1172, 0.2345], ["O", 0.6768, 0.5291, 0.6255], ["O", 0.9542, 0.8316, 0.8795], ["O", 0.8481, 0.0168, 0.4041], ["O", 0.7156, 0.7993, 0.4306], ["O", 0.363, 0.7529, 0.5027], ["O", 0.8685, 0.0794, 0.3072], ["O", 0.7203, 0.9533, 0.7138], ["O", 0.488, 0.7587, 0.3067], ["O", 0.9256, 0.0646, 0.7548], ["O", 0.2537, 0.9897, 0.721], ["B", 0.4971, 0.9866, 0.2651], ["O", 0.4731, 0.2872, 0.6787], ["B", 0.9527, 0.7095, 0.8743], ["O", 0.0851, 0.1452, 0.6015], ["B", 0.3977, 0.8323, 0.6582], ["O", 0.9479, 0.9312, 0.5711], ["N", 0.6728, 0.2005, 0.5598], ["O", 0.3906, 0.25, 0.8947], ["O", 0.5977, 0.3043, 0.7767], ["O", 0.4081, 0.1617, 0.3172], ["N", 0.0853, 0.7264, 0.8738], ["O", 0.8104, 0.6826, 0.6831], ["O", 0.5519, 0.1228, 0.2671], ["O", 0.7901, 0.5365, 0.1973], ["B", 0.0025, 0.6534, 0.5301], ["O", 0.0041, 0.5691, 0.5617], ["B", 0.2707, 0.5139, 0.4482], ["B", 0.4097, 0.9864, 0.4063], ["N", 0.6071, 0.2328, 0.6268], ["O", 0.5088, 0.9283, 0.6324], ["O", 0.0305, 0.6502, 0.483], ["O", 0.144, 0.5272, 0.8678], ["B", 0.676, 0.2888, 0.7451], ["B", 0.6468, 0.1415, 0.4406], ["O", 0.2976, 0.8419, 0.6777], ["B", 0.842, 0.2862, 0.3418], ["B", 0.9472, 0.2077, 0.2892], ["N", 0.2628, 0.3978, 0.5997], ["O", 0.8264, 0.2004, 0.3765], ["O", 0.5819, 0.7512, 0.2173], ["O", 0.564, 0.4851, 0.2083], ["B", 0.1259, 0.9457, 0.7372], ["B", 0.6804, 0.7594, 0.2454], ["B", 0.7985, 0.6054, 0.6462], ["O", 0.0341, 0.228, 0.2543], ["B", 0.9591, 0.7196, 0.4793], ["N", 0.8163, 0.946, 0.8834], ["B", 0.7349, 0.8945, 0.3993], ["O", 0.2531, 0.0605, 0.8448], ["O", 0.0002, 0.7625, 0.3051], ["B", 0.0066, 0.4106, 0.8696], ["N", 0.284, 0.6318, 0.4288], ["B", 0.7624, 0.9066, 0.6776], ["B", 0.731, 0.2831, 0.6012], ["B", 0.0739, 0.0297, 0.5818], ["B", 0.6187, 0.2199, 0.8551], ["B", 0.8442, 0.9691, 0.2809], ["B", 0.4873, 0.3234, 0.7794], ["B", 0.0925, 0.3052, 0.4209], ["B", 0.2978, 0.044, 0.5954], ["O", 0.4344, 0.7339, 0.6641], ["N", 0.8212, 0.5861, 0.8708], ["N", 0.0889, 0.1468, 0.824], ["B", 0.8114, 0.8025, 0.4601], ["B", 0.9087, 0.8132, 0.6916], ["B", 0.9303, 0.7564, 0.3954], ["O", 0.7407, 0.2211, 0.7581], ["B", 0.0213, 0.0699, 0.7831], ["O", 0.8194, 0.5397, 0.2969], ["O", 0.5577, 0.846, 0.8792], ["B", 0.4205, 0.7463, 0.8755], ["N", 0.946, 0.7419, 0.5279], ["B", 0.4971, 0.8028, 0.2217], ["O", 0.6452, 0.8653, 0.3646], ["B", 0.7097, 0.6095, 0.8602], ["O", 0.031, 0.8724, 0.3766], ["B", 0.8433, 0.8436, 0.8691], ["O", 0.1257, 0.1333, 0.2032], ["B", 0.3915, 0.7929, 0.317], ["B", 0.185, 0.6868, 0.8744], ["O", 0.8554, 0.3881, 0.6089], ["O", 0.1842, 0.9837, 0.3154], ["O", 0.7681, 0.3476, 0.3428], ["O", 0.4153, 0.0873, 0.5717], ["O", 0.9112, 0.6122, 0.6275], ["O", 0.7443, 0.6907, 0.2356], ["O", 0.5032, 0.5602, 0.5978], ["O", 0.0249, 0.8418, 0.7121], ["O", 0.9316, 0.9888, 0.2457], ["N", 0.9915, 0.2839, 0.8589], ["B", 0.5579, 0.5306, 0.6334], ["B", 0.1767, 0.2735, 0.6003], ["O", 0.0416, 0.2182, 0.385], ["O", 0.6903, 0.3297, 0.7005], ["N", 0.5385, 0.0906, 0.4174], ["O", 0.3048, 0.5192, 0.4938], ["O", 0.611, 0.3411, 0.2896], ["O", 0.8199, 0.8458, 0.5042], ["B", 0.4807, 0.3973, 0.7015], ["B", 0.5212, 0.2047, 0.2927], ["B", 0.5458, 0.1587, 0.5849], ["O", 0.4037, 0.2732, 0.8149], ["O", 0.7246, 0.0272, 0.7897], ["N", 0.3187, 0.7736, 0.8788], ["O", 0.465, 0.3974, 0.7473], ["B", 0.0737, 0.8738, 0.3323], ["O", 0.5021, 0.5054, 0.6762], ["O", 0.3594, 0.6249, 0.5661], ["O", 0.401, 0.9052, 0.2969], ["B", 0.371, 0.5246, 0.5887], ["O", 0.2906, 0.7178, 0.347], ["B", 0.5513, 0.8363, 0.6436], ["B", 0.3077, 0.0475, 0.3371], ["O", 0.2244, 0.3956, 0.4239], ["O", 0.2847, 0.0211, 0.6413], ["B", 0.5873, 0.2828, 0.6686], ["B", 0.1653, 0.0743, 0.8185], ["B", 0.3406, 0.7537, 0.4571], ["O", 0.8944, 0.2581, 0.528], ["B", 0.385, 0.1742, 0.8489], ["B", 0.8003, 0.4527, 0.8763], ["N", 0.3898, 0.6044, 0.8674], ["N", 0.0989, 0.0025, 0.7762], ["B", 0.483, 0.5614, 0.8661], ["H", 0.1889, 0.2269, 0.1973], ["H", 0.5463, 0.4008, 0.1952], ["H", 0.8806, 0.6018, 0.2062], ["H", 0.3412, 0.6345, 0.2036], ["H", 0.4166, 0.2114, 0.9197], ["H", 0.1469, 0.829, 0.8751], ["H", 0.8983, 0.2024, 0.862], ["H", 0.4642, 0.3442, 0.8906]]}, "definitions": "The barrier for holes is the channel's valence edge less the insulator's, and that for electrons is the insulator's conduction edge less the channel's. By our own rule, the glass's valence edge passes over one filled level for every 20 anions, which in oxides usually puts it 0.2 to 0.7 eV under the highest, and with nitrogen can put it further. Its conduction edge passes over up to as many empty levels that are spread over fewer than ten atoms.", "run_times": ["r²SCAN and HSE06 on the channel in our DFT code, 2 runs (3 to 12 atoms): 10 to 58 s each on 16 vCPUs (AMD EPYC).", "melt, quench and vibrations of the glass with PET-MAD, 6 runs (137 atoms): 1,628 to 3,449 s each on 4 vCPUs (AMD EPYC, Intel Xeon).", "r²SCAN relaxation of the glass in our DFT code, 6 runs (137 atoms): 357 to 791 s each on 16 vCPUs (AMD EPYC, Intel Xeon).", "levels of the glass in our DFT code, once with HSE06 and twice with dielectric-dependent PBE0, 6 runs (137 atoms): 206 to 301 s each on 16 vCPUs (AMD EPYC).", "melt and quench of the film with PET-MAD, 16 runs (170 atoms): 2,036 to 6,498 s each on 4 vCPUs (AMD EPYC, Intel Xeon).", "relaxation of the sheet on the film with PET-MAD and D3, 16 runs (206 atoms): 356 to 1,137 s each on 4 vCPUs (AMD EPYC, Intel Xeon).", "r²SCAN+rVV10 relaxation of the stack in our DFT code, 16 runs (206 atoms): 74 to 151 s each on 16 vCPUs (AMD EPYC, Intel Xeon)."]}